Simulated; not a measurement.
{"series": "Wet etching of Si(OH)₃–SnH₃, with 3 further water molecules", "what_changes": "the etchant", "about": "These values are gathered from the members' own records, and the series may have further members that aren't given here. A pair of members is compared in the methods that have both. The methods disagree on it if two put it in opposite orders, each by more than any stated margin, and it's otherwise too close to tell if one is within that margin. Signs are counted likewise. A percentage is null where the mean size is within the margin. Agreement between methods doesn't show that they're right.", "quantities": [{"quantity": "the free-energy barrier at 25 °C, in kJ/mol, as the largest rise from the separate reactants, their complex or an intermediate", "methods_and_checks": ["Each cluster is a free molecule, whose name gives the bond that breaks after a dash, or as atoms 1 and 2 of its SMILES, and one step's rate isn't a film's etch rate. The functionals' values are def2-TZVPD single points by PySCF 2.15.1, in SMD water unless another continuum is named, on B3LYP-D4's structures, which a learned potential proposed, and with B3LYP-D4's vibrations. Any CCSD(T) is Psi4 1.11's DLPNO, with MP2's correction to the basis limit and ωB97M-V's solvation. The separate reactants are the cluster alone, and the etchant with its waters, each at 1 mol/L but for water, which is pure. Every method's barrier is along the path whose top is the lowest found by ωB97M-V, though it may start from a minimum beside that path, and every method's highest free energy is on that same path, which needn't be the lowest by the other methods. These calculations missed their check against measurements. ωB97M-V's barriers are 13 kJ/mol (17%) off on average for molecules in water, and order 49 of 53 clearly different pairs rightly, but its differences are about as far off as the measured ones are large. Against films' etch rates it's 27 kJ/mol (30%) off for Si, Ge and their compounds, and 44 (54%) too low for metals' oxides. It orders only 24 of 35 clear pairs of films rightly, and wrongly makes nitride faster than silica in dilute HF, and Ge slower than Si in H₂O₂.", {"for": ["OH⁻"], "about": "Water's own path also runs in such a bath, so a barrier above water's doesn't mean that this etchant slows the step."}, {"for": ["H₂O₂, as an oxidant", "HO₂⁻, as an oxidant", "peracetic acid, as an oxidant"], "about": "In our oxidations by peroxides, ωB97M-V is on average 14 kJ/mol (about 12% of the barrier) above CCSD(T) at 100 highest saddles whose O–O is over 1.7 Å, by up to 49, but on average level with it at 292 shorter ones. So a barrier with a long O–O is probably too high, and its choice between two mechanisms with unlike O–O lengths is unreliable."}, {"for": ["H₂O₂, as an oxidant", "HO₂⁻, as an oxidant", "peracetic acid, as an oxidant"], "about": "The products' complex is the lowest oxidised form that was found, which may lie further steps beyond the last saddle."}], "members": [{"member": "water", "note": "Associative.", "ωB97M-V": 59.0, "PBE0-D3(BJ)": 59.9, "r²SCAN-D4": 54.3, "ωB97M-V in C-PCM": 61.3}, {"member": "OH⁻", "note": "Associative.", "ωB97M-V": 50.0, "PBE0-D3(BJ)": 57.1, "r²SCAN-D4": 53.5, "LC-ωPBE-D3(BJ)": 52.8, "ωB97M-V in C-PCM": 50.5}, {"member": "HF", "note": "Associative.", "ωB97M-V": 52.9, "PBE0-D3(BJ)": 55.1, "r²SCAN-D4": 49.2, "LC-ωPBE-D3(BJ)": 55.9, "ωB97M-V in C-PCM": 61.2}, {"member": "F⁻", "note": "Associative.", "ωB97M-V": 37.4, "PBE0-D3(BJ)": 39.8, "r²SCAN-D4": 35.7, "LC-ωPBE-D3(BJ)": 43.0, "ωB97M-V in C-PCM": 42.1}, {"member": "HF₂⁻", "note": "Associative.", "ωB97M-V": 48.3, "PBE0-D3(BJ)": 52.6, "r²SCAN-D4": 42.8, "LC-ωPBE-D3(BJ)": 58.7, "ωB97M-V in C-PCM": 48.0}, {"member": "H₂O₂, as an oxidant", "note": "Oxidation in several steps. Its record lists a doubt.", "ωB97M-V": 70.3, "PBE0-D3(BJ)": 62.9, "r²SCAN-D4": 54.3, "LC-ωPBE-D3(BJ)": 103.1, "ωB97M-V in C-PCM": 78.7}, {"member": "HO₂⁻, as an oxidant", "note": "Oxidation in several steps.", "ωB97M-V": 36.9, "PBE0-D3(BJ)": 44.5, "r²SCAN-D4": 38.6, "LC-ωPBE-D3(BJ)": 43.1, "ωB97M-V in C-PCM": 36.5}, {"member": "peracetic acid, as an oxidant", "note": "Oxidation in several steps.", "ωB97M-V": 62.8, "PBE0-D3(BJ)": 67.0, "r²SCAN-D4": 64.2, "ωB97M-V in C-PCM": 73.0}]}, {"quantity": "the path's highest free energy above the separate reactants at 25 °C, in kJ/mol", "methods_and_checks": ["Each cluster is a free molecule, whose name gives the bond that breaks after a dash, or as atoms 1 and 2 of its SMILES, and one step's rate isn't a film's etch rate. The functionals' values are def2-TZVPD single points by PySCF 2.15.1, in SMD water unless another continuum is named, on B3LYP-D4's structures, which a learned potential proposed, and with B3LYP-D4's vibrations. Any CCSD(T) is Psi4 1.11's DLPNO, with MP2's correction to the basis limit and ωB97M-V's solvation. The separate reactants are the cluster alone, and the etchant with its waters, each at 1 mol/L but for water, which is pure. Every method's barrier is along the path whose top is the lowest found by ωB97M-V, though it may start from a minimum beside that path, and every method's highest free energy is on that same path, which needn't be the lowest by the other methods. These calculations missed their check against measurements. ωB97M-V's barriers are 13 kJ/mol (17%) off on average for molecules in water, and order 49 of 53 clearly different pairs rightly, but its differences are about as far off as the measured ones are large. Against films' etch rates it's 27 kJ/mol (30%) off for Si, Ge and their compounds, and 44 (54%) too low for metals' oxides. It orders only 24 of 35 clear pairs of films rightly, and wrongly makes nitride faster than silica in dilute HF, and Ge slower than Si in H₂O₂.", {"for": ["OH⁻"], "about": "Water's own path also runs in such a bath, so a barrier above water's doesn't mean that this etchant slows the step."}, {"for": ["H₂O₂, as an oxidant", "HO₂⁻, as an oxidant", "peracetic acid, as an oxidant"], "about": "In our oxidations by peroxides, ωB97M-V is on average 14 kJ/mol (about 12% of the barrier) above CCSD(T) at 100 highest saddles whose O–O is over 1.7 Å, by up to 49, but on average level with it at 292 shorter ones. So a barrier with a long O–O is probably too high, and its choice between two mechanisms with unlike O–O lengths is unreliable."}, {"for": ["H₂O₂, as an oxidant", "HO₂⁻, as an oxidant", "peracetic acid, as an oxidant"], "about": "The products' complex is the lowest oxidised form that was found, which may lie further steps beyond the last saddle."}], "members": [{"member": "water", "ωB97M-V": 59.0, "PBE0-D3(BJ)": 59.9, "r²SCAN-D4": 54.3, "ωB97M-V in C-PCM": 61.3}, {"member": "OH⁻", "ωB97M-V": 33.9, "PBE0-D3(BJ)": 38.8, "r²SCAN-D4": 30.7, "LC-ωPBE-D3(BJ)": 43.5, "ωB97M-V in C-PCM": 25.7}, {"member": "HF", "ωB97M-V": 52.9, "PBE0-D3(BJ)": 55.1, "r²SCAN-D4": 49.2, "LC-ωPBE-D3(BJ)": 55.9, "ωB97M-V in C-PCM": 61.2}, {"member": "F⁻", "ωB97M-V": 31.1, "PBE0-D3(BJ)": 39.8, "r²SCAN-D4": 29.7, "LC-ωPBE-D3(BJ)": 43.0, "ωB97M-V in C-PCM": 27.6}, {"member": "HF₂⁻", "ωB97M-V": 48.3, "PBE0-D3(BJ)": 52.6, "r²SCAN-D4": 42.8, "LC-ωPBE-D3(BJ)": 58.7, "ωB97M-V in C-PCM": 48.0}, {"member": "H₂O₂, as an oxidant", "ωB97M-V": 70.3, "PBE0-D3(BJ)": 62.9, "r²SCAN-D4": 54.3, "LC-ωPBE-D3(BJ)": 103.1, "ωB97M-V in C-PCM": 78.7}, {"member": "HO₂⁻, as an oxidant", "ωB97M-V": 29.3, "PBE0-D3(BJ)": 32.3, "r²SCAN-D4": 23.8, "LC-ωPBE-D3(BJ)": 38.9, "ωB97M-V in C-PCM": 23.0}, {"member": "peracetic acid, as an oxidant", "ωB97M-V": 62.8, "PBE0-D3(BJ)": 67.0, "r²SCAN-D4": 64.2, "ωB97M-V in C-PCM": 73.0}]}, {"quantity": "the free energy of the whole reaction with the neutral reagent, between separate molecules with no explicit water at 25 °C, in kJ/mol", "methods_and_checks": ["Each cluster is a free molecule, whose name gives the bond that breaks after a dash, or as atoms 1 and 2 of its SMILES, and one step's rate isn't a film's etch rate. The functionals' values are def2-TZVPD single points by PySCF 2.15.1, in SMD water unless another continuum is named, on B3LYP-D4's structures, which a learned potential proposed, and with B3LYP-D4's vibrations. Any CCSD(T) is Psi4 1.11's DLPNO, with MP2's correction to the basis limit and ωB97M-V's solvation. The separate reactants are the cluster alone, and the etchant with its waters, each at 1 mol/L but for water, which is pure.", "Against eight measured equilibria, ωB97M-V's net reactions are 28 kJ/mol (109%) too favourable for the four in which HF replaces a borate's OH, and 6 (47%) off on average for the rest.", {"for": ["HF"], "about": "Against the NBS tables (Wagman et al., J. Phys. Chem. Ref. Data 11, Suppl. 2, 1982), ωB97M-V in SMD hydrates a lone HF 14 kJ/mol (43%) too weakly, and a water 4 kJ/mol (16%) too strongly, which by itself makes the side with HF too high."}], "members": [{"member": "water", "ωB97M-V": -107.8, "PBE0-D3(BJ)": -91.9, "r²SCAN-D4": -105.2, "LC-ωPBE-D3(BJ)": -100.3, "CCSD(T)": -104.4, "ωB97M-V in C-PCM": -111.6}, {"member": "HF", "ωB97M-V": -141.9, "PBE0-D3(BJ)": -124.8, "r²SCAN-D4": -141.4, "LC-ωPBE-D3(BJ)": -133.3, "CCSD(T)": -139.6, "ωB97M-V in C-PCM": -143.4}, {"member": "H₂O₂, as an oxidant", "ωB97M-V": -469.2, "PBE0-D3(BJ)": -447.5, "r²SCAN-D4": -462.3, "LC-ωPBE-D3(BJ)": -464.8, "CCSD(T)": -482.7, "ωB97M-V in C-PCM": -462.3}, {"member": "peracetic acid, as an oxidant", "ωB97M-V": -472.6, "PBE0-D3(BJ)": -448.5, "r²SCAN-D4": -456.1, "LC-ωPBE-D3(BJ)": -469.2, "CCSD(T)": -483.3, "ωB97M-V in C-PCM": -463.7}], "agreement": {"margin": 4.0, "all methods": {"on_each_member's_sign": {"agree": 4, "disagree": 0}, "on_each_pair's_order": {"agree": 5, "disagree": 1}}, "PBE0-D3(BJ) against ωB97M-V": {"on_each_member's_sign": {"agree": 4, "disagree": 0}, "on_each_pair's_order": {"agree": 5, "disagree": 0, "too_close_to_tell": 1}, "mean_difference": 19.7, "mean_absolute_difference_as_percent_of_the_mean_size": 6.6, "mean_absolute_difference_in_changes_between_members_as_percent_of_their_mean_size": 2.1}, "r²SCAN-D4 against ωB97M-V": {"on_each_member's_sign": {"agree": 4, "disagree": 0}, "on_each_pair's_order": {"agree": 5, "disagree": 0, "too_close_to_tell": 1}, "mean_difference": 6.62, "mean_absolute_difference_as_percent_of_the_mean_size": 2.2, "mean_absolute_difference_in_changes_between_members_as_percent_of_their_mean_size": 3.7}, "LC-ωPBE-D3(BJ) against ωB97M-V": {"on_each_member's_sign": {"agree": 4, "disagree": 0}, "on_each_pair's_order": {"agree": 5, "disagree": 0, "too_close_to_tell": 1}, "mean_difference": 5.98, "mean_absolute_difference_as_percent_of_the_mean_size": 2.0, "mean_absolute_difference_in_changes_between_members_as_percent_of_their_mean_size": 1.3}, "CCSD(T) against ωB97M-V": {"on_each_member's_sign": {"agree": 4, "disagree": 0}, "on_each_pair's_order": {"agree": 5, "disagree": 0, "too_close_to_tell": 1}, "mean_difference": -4.62, "mean_absolute_difference_as_percent_of_the_mean_size": 2.5, "mean_absolute_difference_in_changes_between_members_as_percent_of_their_mean_size": 4.5}, "ωB97M-V in C-PCM against ωB97M-V": {"on_each_member's_sign": {"agree": 4, "disagree": 0}, "on_each_pair's_order": {"agree": 5, "disagree": 0, "too_close_to_tell": 1}, "mean_difference": 2.63, "mean_absolute_difference_as_percent_of_the_mean_size": 1.8, "mean_absolute_difference_in_changes_between_members_as_percent_of_their_mean_size": 3.3}}}]}